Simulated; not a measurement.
{"material": "Cu(111) on Nb₂O₅(110) (B-type pentoxide structure)", "family": "metal films on oxides and halides", "design": {"metal": "Cu(111)", "substrate": "Nb2O5(110)"}, "interface": "Cu(111) on Nb₂O₅(110) (B-type pentoxide structure)", "metal_structure": "fcc", "model": "A clean film on a clean face, at 0 K. It is strained to a common cell with at least six of its atoms to a layer, and never to a smaller one or a multiple of that, even where the two lattices match, so it usually meets the face at many different sites. The work of adhesion is the work to part them, or twice the metal's surface energy if that is less. The contact angle follows from it by the Young–Dupré equation.", "method": "r²SCAN+rVV10 with PAW at 450 eV, in the DFT code. The learned potential PET-MAD searched for the face's reconstruction and the film's placing, and DFT relaxed the lowest that it found, with the ceramic's lower half held and the film's outer layers rigid. There is no dipole correction. Each material's crystal and surface energy, and an insulator's band edges, were calculated once beforehand, and aren't among this design's timed runs.", "check_against_measurements": {"summary": "The work of adhesion was compared with published wetting, mostly read at second hand (Harding 1970, Ogino 1973, Li 1992, Gladkikh 2015, and others). Nearly all is of liquid drops, whose works were divided by 0.78, the median ratio of the liquids' measured tensions to the calculated surface energies. On 46 pairs, changes were 0.73 J/m² off, against 0.84 for predicting none, but changes of substrate alone were no better than predicting none, and Fe, Co and Ni on silica came out about 1 J/m² too low. So the least change is supported only for a change of metal. A single contact angle, fitted to all pairs, does better, at 0.60. Pairs that reacted in the laboratory were left out, though some are allowed here, such as Ti on MgO. The angle was not scored, and the height and the barrier are unchecked. Three pairs that were found later, on Y₂O₃ and BaTiO₃, were missed by 0.4 to 0.6 J/m², and leave those figures nearly as they are. Only 16 of the listed crystals were compared, so the rest are unchecked, as are films of Sb, Bi and compounds.", "properties": {"work of adhesion": {"bar": "missed, with an error in a change of 0.73 J/m² where at most 0.45 was allowed, and 73% of signs right where 80% were needed", "least_change_taken_as_resolved": "0.8 J/m²"}}, "failed": {"a work of adhesion's change between two substrates": "an error in a change of 0.68 J/m², against a bar of 0.45 and 0.60 for predicting no change"}}, "warnings": ["There is no Hubbard U, and no spin unless the metal is a magnet, so electrons that pass to the oxide's cations are poorly described."], "work_of_adhesion_J_per_m2": 0.96, "work_to_part_J_per_m2": 0.96, "work_to_part_before_sides_relax_J_per_m2": 1.26, "work_to_part_by_PET_MAD_J_per_m2": 0.72, "given_back_as_sides_relax_J_per_m2": {"film": 0.07, "ceramic": 0.23}, "contact_angle_degrees": 119, "metal_surface_energy_J_per_m2": 1.85, "ceramic_surface_energy_mean_of_both_faces_J_per_m2": 1.24, "first_layer_above_highest_ceramic_atom_angstrom": 1.94, "first_layer_to_nearest_ceramic_atom": {"Cu–O": {"least_angstrom": 2.01, "mean_angstrom": 2.71, "film_atoms": 13, "film_atoms_near_the_least": 5, "near_means_within_angstrom": 0.35}, "Cu–Nb": {"least_angstrom": 2.57, "mean_angstrom": 3.31, "film_atoms": 13, "film_atoms_near_the_least": 3, "near_means_within_angstrom": 0.35}}, "in_the_top_angstrom_of_a_cell_of_the_bare_face": "2 O and 1 Nb", "area_angstrom2": 73.6, "film_principal_strains": [0.0314, -0.0005], "angle_as_laid_between_film_shortest_in_plane_bond_and_face_shortest_repeat_degrees": 23.9, "k_mesh": [4, 3, 1], "electron_barrier_with_HSE06_edges_eV": 1.09, "ceramic_HSE06_gap_on_its_mesh_eV": 4.18, "barrier_range_over_the_middle_atoms_eV": 0.68, "barrier_definition": "The bulk's HSE06 conduction edge, lined up on the electrostatic potential at the slab's middle atoms, less the slab's r²SCAN+rVV10 Fermi level. The range is the span of those atoms' line-ups. That span is between single sites of a thin, relaxed slab, and isn't the mean's error. In 173 test designs the innermost atoms alone moved the mean by at most about 0.25 eV.", "bulk_HSE06_and_r2SCAN_edges_seconds_on_16_CPUs": 34, "crystals": ["Nb₂O₅ is indexed in C2/c, with a = 12.775 Å, b = 4.868 Å, c = 5.549 Å, β = 105.1°, as DFT relaxed it. It started from the Crystallography Open Database's entry 1528678, which PET-MAD relaxed first."], "structure_relaxed_by_PET_MAD": {"cell_angstrom": [[-1.66, 6.631, 0.0], [-11.097, 0.0, 0.0], [0.0, 0.0, 27.52]], "elements": ["O", "O", "Nb", "Nb", "O", "O", "O", "O", "O", "O", "Nb", "Nb", "O", "O", "O", "O", "Nb", "Nb", "O", "O", "O", "O", "O", "O", "Nb", "Nb", "O", "O", "O", "O", "Nb", "Nb", "O", "O", "O", "O", "O", "O", "Nb", "Nb", "O", "O", "O", "O", "Nb", "Nb", "O", "O", "O", "O", "O", "O", "Nb", "Nb", "O", "O", "Cu", "Cu", "Cu", "Cu", "Cu", "Cu", "Cu", "Cu", "Cu", "Cu", "Cu", "Cu", "Cu", "Cu", "Cu", "Cu", "Cu", "Cu", "Cu", "Cu", "Cu", "Cu", "Cu", "Cu", "Cu", "Cu", "Cu", "Cu", "Cu", "Cu", "Cu", "Cu", "Cu", "Cu", "Cu", "Cu", "Cu", "Cu", "Cu", "Cu", "Cu", "Cu", "Cu", "Cu", "Cu", "Cu", "Cu", "Cu", "Cu", "Cu", "Cu", "Cu"], "positions_angstrom": [[-5.897, 4.59, 5.5], [-11.446, 4.59, 5.5], [-5.351, 2.82, 6.123], [-10.9, 2.82, 6.123], [-5.31, 0.98, 5.635], [-10.859, 0.98, 5.635], [-2.848, 0.565, 6.574], [-8.396, 0.565, 6.574], [-3.672, 3.055, 6.653], [-9.22, 3.055, 6.653], [-6.205, 6.073, 6.728], [-11.754, 6.073, 6.728], [-0.984, 2.692, 7.504], [-6.533, 2.692, 7.504], [-2.113, 5.454, 7.614], [-7.662, 5.454, 7.614], [-2.621, 1.779, 7.975], [-8.17, 1.779, 7.975], [-4.952, 5.135, 8.11], [-10.501, 5.135, 8.11], [-4.486, 0.92, 8.455], [-10.035, 0.92, 8.455], [-1.688, 0.566, 9.093], [-7.237, 0.566, 9.093], [-3.516, 5.09, 9.238], [-9.064, 5.09, 9.238], [-3.047, 3.235, 9.247], [-8.596, 3.235, 9.247], [-5.78, 2.9, 10.294], [-11.333, 2.902, 10.302], [-5.409, 1.108, 10.172], [-10.963, 1.113, 10.173], [-1.635, 5.547, 10.283], [-7.2, 5.54, 10.3], [-4.386, 5.23, 10.988], [-9.933, 5.246, 10.987], [-3.892, 1.05, 11.257], [-9.447, 1.07, 11.276], [-6.297, 4.411, 11.505], [-11.818, 4.444, 11.495], [-1.142, 0.713, 11.763], [-6.696, 0.747, 11.767], [-2.272, 3.549, 12.199], [-7.795, 3.461, 12.234], [-2.707, 0.137, 12.503], [-8.251, 0.176, 12.516], [-5.102, 3.179, 12.906], [-10.671, 3.17, 12.915], [-6.047, 5.642, 12.871], [-11.586, 5.655, 12.883], [-3.596, 5.391, 13.923], [-9.082, 5.376, 13.769], [-3.495, 3.432, 13.578], [-9.067, 3.442, 13.592], [-2.962, 1.484, 13.884], [-8.498, 1.441, 14.015], [-13.252, 8.818, 15.913], [-15.344, 10.305, 16.089], [-8.895, 8.282, 15.81], [-10.98, 9.818, 16.15], [-13.073, 11.318, 15.888], [-13.472, 6.2, 15.775], [-4.49, 7.828, 15.849], [-6.603, 9.312, 15.987], [-8.648, 10.797, 15.942], [-9.053, 5.649, 15.784], [-11.19, 7.297, 15.782], [-4.672, 5.195, 15.784], [-6.77, 6.733, 15.917], [-12.618, 7.434, 17.841], [-14.724, 8.936, 17.973], [-8.246, 6.944, 17.863], [-10.324, 8.419, 17.975], [-12.476, 10.018, 17.988], [-14.505, 11.58, 17.953], [-3.837, 6.442, 17.856], [-5.92, 7.951, 17.933], [-8.07, 9.461, 17.941], [-10.102, 11.077, 17.978], [-10.523, 5.93, 17.854], [-5.755, 10.539, 17.968], [-6.111, 5.415, 17.895], [-12.01, 6.132, 19.964], [-14.1, 7.662, 19.964], [-7.614, 5.622, 19.964], [-9.704, 7.152, 19.964], [-11.795, 8.682, 19.964], [-13.885, 10.212, 19.964], [-3.218, 5.112, 19.964], [-5.309, 6.642, 19.964], [-7.399, 8.172, 19.964], [-9.489, 9.702, 19.964], [-11.58, 11.232, 19.964], [-5.094, 9.192, 19.964], [-7.184, 10.722, 19.964], [-13.26, 8.852, 22.02], [-15.35, 10.382, 22.02], [-8.864, 8.342, 22.02], [-10.955, 9.872, 22.02], [-13.045, 11.402, 22.02], [-13.475, 6.302, 22.02], [-4.468, 7.832, 22.02], [-6.559, 9.362, 22.02], [-8.649, 10.892, 22.02], [-9.079, 5.792, 22.02], [-11.17, 7.322, 22.02], [-4.684, 5.282, 22.02], [-6.774, 6.812, 22.02]]}, "structure_relaxed_by_DFT": {"cell_angstrom": [[-1.66, 6.631, 0.0], [-11.097, 0.0, 0.0], [0.0, 0.0, 27.52]], "elements": ["O", "O", "Nb", "Nb", "O", "O", "O", "O", "O", "O", "Nb", "Nb", "O", "O", "O", "O", "Nb", "Nb", "O", "O", "O", "O", "O", "O", "Nb", "Nb", "O", "O", "O", "O", "Nb", "Nb", "O", "O", "O", "O", "O", "O", "Nb", "Nb", "O", "O", "O", "O", "Nb", "Nb", "O", "O", "O", "O", "O", "O", "Nb", "Nb", "O", "O", "Cu", "Cu", "Cu", "Cu", "Cu", "Cu", "Cu", "Cu", "Cu", "Cu", "Cu", "Cu", "Cu", "Cu", "Cu", "Cu", "Cu", "Cu", "Cu", "Cu", "Cu", "Cu", "Cu", "Cu", "Cu", "Cu", "Cu", "Cu", "Cu", "Cu", "Cu", "Cu", "Cu", "Cu", "Cu", "Cu", "Cu", "Cu", "Cu", "Cu", "Cu", "Cu", "Cu", "Cu", "Cu", "Cu", "Cu", "Cu", "Cu", "Cu", "Cu", "Cu"], "positions_angstrom": [[-5.897, 4.59, 5.5], [-11.446, 4.59, 5.5], [-5.351, 2.82, 6.123], [-10.9, 2.82, 6.123], [-5.31, 0.98, 5.635], [-10.859, 0.98, 5.635], [-2.848, 0.565, 6.574], [-8.396, 0.565, 6.574], [-3.672, 3.055, 6.653], [-9.22, 3.055, 6.653], [-6.205, 6.073, 6.728], [-11.754, 6.073, 6.728], [-0.984, 2.692, 7.504], [-6.533, 2.692, 7.504], [-2.113, 5.454, 7.614], [-7.662, 5.454, 7.614], [-2.621, 1.779, 7.975], [-8.17, 1.779, 7.975], [-4.952, 5.135, 8.11], [-10.501, 5.135, 8.11], [-4.486, 0.92, 8.455], [-10.035, 0.92, 8.455], [-1.688, 0.566, 9.093], [-7.237, 0.566, 9.093], [-3.516, 5.09, 9.238], [-9.064, 5.09, 9.238], [-3.047, 3.235, 9.247], [-8.596, 3.235, 9.247], [-5.772, 2.908, 10.262], [-11.316, 2.912, 10.254], [-5.41, 1.108, 10.181], [-10.958, 1.111, 10.183], [-1.648, 5.544, 10.258], [-7.21, 5.535, 10.277], [-4.392, 5.222, 10.956], [-9.936, 5.233, 10.954], [-3.905, 1.04, 11.239], [-9.455, 1.05, 11.256], [-6.307, 4.401, 11.496], [-11.838, 4.419, 11.476], [-1.152, 0.727, 11.73], [-6.708, 0.748, 11.74], [-2.269, 3.517, 12.141], [-7.794, 3.458, 12.201], [-2.691, 0.121, 12.518], [-8.237, 0.137, 12.529], [-5.151, 3.175, 12.898], [-10.725, 3.165, 12.887], [-6.068, 5.657, 12.839], [-11.605, 5.652, 12.844], [-3.616, 5.382, 13.812], [-9.115, 5.364, 13.736], [-3.52, 3.429, 13.524], [-9.104, 3.411, 13.543], [-2.981, 1.485, 13.841], [-8.551, 1.439, 13.938], [-13.242, 8.842, 15.88], [-15.345, 10.328, 16.022], [-8.866, 8.31, 15.815], [-10.964, 9.843, 16.093], [-13.067, 11.337, 15.864], [-13.438, 6.245, 15.822], [-4.472, 7.828, 15.82], [-6.588, 9.331, 15.952], [-8.644, 10.821, 15.896], [-9.045, 5.684, 15.761], [-11.173, 7.31, 15.781], [-4.663, 5.207, 15.779], [-6.761, 6.755, 15.885], [-12.611, 7.47, 17.836], [-14.719, 8.972, 17.921], [-8.244, 6.965, 17.83], [-10.319, 8.46, 17.932], [-12.454, 10.04, 17.944], [-14.501, 11.583, 17.912], [-3.837, 6.466, 17.828], [-5.917, 7.976, 17.897], [-8.051, 9.495, 17.904], [-10.096, 11.092, 17.935], [-10.522, 5.958, 17.824], [-5.737, 10.557, 17.928], [-6.115, 5.434, 17.861], [-12.008, 6.152, 19.913], [-14.099, 7.683, 19.913], [-7.613, 5.642, 19.913], [-9.703, 7.173, 19.913], [-11.793, 8.703, 19.913], [-13.884, 10.233, 19.913], [-3.217, 5.132, 19.913], [-5.307, 6.663, 19.913], [-7.398, 8.193, 19.913], [-9.488, 9.723, 19.913], [-11.578, 11.253, 19.913], [-5.092, 9.213, 19.913], [-7.182, 10.743, 19.913], [-13.259, 8.873, 21.969], [-15.349, 10.403, 21.969], [-8.863, 8.363, 21.969], [-10.953, 9.893, 21.969], [-13.044, 11.423, 21.969], [-13.474, 6.322, 21.969], [-4.467, 7.853, 21.969], [-6.557, 9.383, 21.969], [-8.648, 10.913, 21.969], [-9.078, 5.812, 21.969], [-11.168, 7.343, 21.969], [-4.682, 5.302, 21.969], [-6.772, 6.833, 21.969]]}, "run_times": ["search of a film's placings with PET-MAD (108 atoms): 55 s on 16 vCPUs (Intel Xeon).", "r²SCAN+rVV10 relaxation of a slab, 5 runs (52 to 108 atoms): 52 to 648 s each on 16 vCPUs (AMD EPYC, Intel Xeon).", "r²SCAN+rVV10 levels of a slab (108 atoms): 118 s on 16 vCPUs (Intel Xeon)."]}